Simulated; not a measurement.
{"material": "amorphous SiO₂/largely crystalline HfO₂ with an oxide layer of 75% Nb and 25% Zr", "family": "dipole layers between amorphous silica and largely crystalline hafnia", "design": {"dopant": "Nb", "codopant": "Zr", "share": 25}, "added_cations_1e14_per_cm2": {"Nb": 5.44, "Zr": 1.81}, "method": "Learned potentials made this structure. NEP89 quenched the two films, and PET-MAD relaxed them, and then, with every mass set to 25 u, melted the middle of the stack at 5000 K, held it at 3200 K for 4.5 ps, cooled it to 1400 K in 9 ps and then to 100 K, and relaxed it. r²SCAN at 500 eV (PAW, Γ point, dipole correction) then relaxed it for up to 12 steps, towards 0.12 eV/Å. Atoms tagged 0 stayed where the potentials put them, and those tagged 2 moved as one body. The undoped stacks' and crystalline oxides' values were calculated beforehand in the DFT code, with the same PAW files. A threshold shift is the vacuum step of a blank, which is the same stack with a layer of HfO₂, less this stack's.", "check_against_measurements": "This method missed its check: for six elements, differences between mean shifts were 0.32 V off, where 0.25 was allowed and predicting no change gives 0.44. That supports a large change's direction, and not its size. The other quantities are unchecked. No measured shift was compared for Nb. No measured shift was compared for Zr.", "limits": "There is no silicon channel, gate metal or fixed charge, and the layer was put at the interface by hand. The potentials have no explicit long-range electrostatics. PET-MAD's energies favour large dipoles more than r²SCAN's do, so it probably exaggerates differences between layers. The slab's free faces can set its gap. The melt's height is fixed by an assumed volume for each oxide, which the added thickness mostly repeats.", "note": "This is one small glass. Its step scatters from glass to glass by 0.6 to 1.2 V, depending on the layer, so only the mean of many is a prediction. A state's shares are as the DFT code divides it among the atoms, and another division would give other shares.", "zero_of_the_shifts": "The blank only adds HfO₂ to HfO₂, which should shift nothing, yet its vacuum step lies 0.26 ± 0.05 V from that of the stack with no layer, for an unknown cause. So the zero of these shifts is unsure by about that much, and those from the blank were mostly more negative than the measured ones. This layer's mean shift is negative from the blank and positive from the stack with no layer, so the calculation doesn't show which way it moves a threshold.", "threshold_shift_of_all_cells_V": {"mean": -0.156, "standard_error": 0.06, "cells": 126, "mean_from_the_stack_with_no_layer": 0.112}, "r2SCAN": {"vacuum_step_hafnia_less_silica_eV": -1.528, "slab_gap_eV": 3.167, "highest_filled_state_shares": {"O": 0.95, "Si": 0.03, "Hf": 0.0, "Nb": 0.0, "Zr": 0.01}, "lowest_empty_state_shares": {"O": 0.33, "Si": 0.0, "Hf": 0.07, "Nb": 0.57, "Zr": 0.02}, "threshold_shift_V": -0.263, "largest_force_left_eV_per_angstrom": 0.058, "dopants": {"Nb": {"effective_coordination_number": 5.02, "oxygen_bond_angstrom": 1.944, "share_of_its_oxygens_on_Si": 0.21, "share_of_its_oxygens_on_Hf": 0.61}, "Zr": {"effective_coordination_number": 4.79, "oxygen_bond_angstrom": 2.038, "share_of_its_oxygens_on_Si": 0.5, "share_of_its_oxygens_on_Hf": 0.2}}, "Si_O_Si_bridges": 42, "oxygens_on_one_Si": 12, "O_O_bonds": 0}, "structure_from_the_learned_potentials": {"cell_angstrom": [10.5, 10.5, 29.0], "elements": "O O Si O Si O Si O O O O Si O Si O O Si O O O O O O Si O O O O Si O O O Si Si Si O O Si O O Si O Si O O Si Si O O Si O Si Si O Si Si O O O O O O O O O O O Si O O Si Si Hf O O Hf O Hf Hf O O O O O O Hf O Hf O O O O O Hf Hf O Hf Hf O O Hf Hf O O Hf Hf Hf O O Hf O Hf O O O O O O Hf Hf O O O Hf O Hf O O O O O O O O O O O O Hf O O O Hf Hf Nb Nb O Nb O O O O O Nb Zr Nb O O Nb O O O O O O O Zr O O O O", "tags": "111000110001001010101111110011110111101001001100010100001011100110110101222222112212222211212222122111211211212111222212121211211121111121121121111111111111111111111111111", "positions_angstrom": [[6.774, 3.16, 10.341], [3.476, 5.597, 9.643], [1.069, 7.23, 11.11], [10.055, 2.446, 8.797], [4.059, 4.326, 5.847], [10.076, 6.903, 7.638], [4.524, 5.814, 10.839], [7.782, 1.588, 12.118], [9.13, 8.247, 5.76], [6.52, 6.773, 7.602], [8.006, 0.011, 5.692], [5.238, 9.765, 10.43], [5.602, 4.932, 5.781], [1.937, 6.441, 5.539], [1.427, 7.374, 9.548], [5.473, 0.71, 6.429], [8.556, 6.696, 10.726], [7.048, 4.171, 7.834], [7.845, 6.842, 12.253], [9.766, 10.467, 7.545], [9.043, 0.415, 10.066], [6.52, 0.214, 10.292], [4.008, 0.126, 9.853], [3.269, 1.426, 9.3], [3.89, 2.934, 9.49], [9.971, 7.274, 11.143], [3.003, 5.303, 5.001], [2.064, 6.485, 7.164], [7.865, 0.279, 11.176], [5.983, 5.645, 10.066], [1.532, 3.966, 9.15], [0.447, 6.771, 14.278], [3.913, 1.186, 6.273], [7.971, 8.284, 13.217], [7.045, 4.505, 9.506], [4.932, 9.562, 12.011], [1.752, 8.485, 11.869], [9.46, 9.825, 6.055], [8.448, 5.224, 10.046], [7.665, 1.368, 7.886], [1.809, 9.397, 5.796], [8.031, 7.764, 9.637], [6.841, 5.403, 6.778], [6.835, 9.361, 7.805], [7.849, 9.442, 12.105], [0.773, 2.704, 9.841], [6.793, 7.977, 8.66], [0.389, 10.054, 5.271], [3.007, 0.001, 5.564], [1.198, 5.562, 13.547], [3.948, 2.685, 5.554], [3.111, 4.25, 8.86], [1.074, 7.456, 7.999], [0.328, 6.162, 5.234], [9.141, 1.09, 8.561], [9.542, 6.713, 6.112], [2.103, 2.433, 13.493], [3.537, 4.511, 7.327], [4.178, 7.155, 11.676], [5.294, 2.402, 12.596], [1.459, 5.896, 11.948], [3.166, 1.264, 7.719], [1.465, 8.93, 7.359], [0.355, 2.913, 11.398], [5.501, 8.361, 9.634], [2.218, 7.992, 5.034], [10.029, 1.869, 13.811], [6.691, 2.792, 11.946], [8.254, 5.712, 5.998], [1.769, 1.424, 9.897], [6.946, 0.243, 6.935], [0.569, 2.795, 13.004], [10.035, 8.627, 23.562], [3.031, 2.13, 21.993], [8.28, 4.534, 23.989], [8.284, 0.719, 22.473], [10.03, 2.132, 21.99], [4.782, 0.719, 22.477], [10.417, 8.096, 15.612], [8.207, 0.467, 20.251], [3.032, 7.377, 21.977], [1.283, 9.771, 23.994], [8.357, 8.393, 20.158], [8.286, 9.776, 23.994], [10.034, 4.85, 22.174], [6.534, 8.628, 23.566], [6.532, 10.104, 22.184], [1.285, 5.965, 22.457], [2.798, 10.376, 13.481], [10.02, 5.437, 18.416], [4.78, 9.775, 23.999], [1.243, 5.28, 20.336], [10.038, 7.378, 21.974], [3.034, 3.383, 23.575], [6.533, 3.386, 23.57], [8.281, 2.09, 23.946], [3.17, 4.156, 20.002], [10.032, 3.384, 23.572], [10.035, 10.104, 22.178], [3.124, 8.015, 18.329], [3.029, 8.515, 16.313], [9.923, 4.198, 19.955], [4.784, 2.088, 23.95], [3.129, 5.499, 18.503], [6.552, 9.5, 19.946], [1.283, 0.718, 22.472], [10.141, 9.414, 19.944], [2.139, 2.785, 19.02], [1.283, 7.329, 23.932], [8.432, 6.86, 18.74], [1.284, 4.528, 23.99], [1.362, 6.769, 18.692], [6.59, 2.049, 17.73], [1.461, 7.164, 16.672], [6.533, 4.851, 22.169], [8.286, 7.335, 23.928], [6.528, 2.13, 21.99], [3.035, 4.848, 22.176], [4.839, 6.795, 18.696], [8.284, 5.968, 22.454], [2.624, 0.007, 18.292], [4.785, 4.532, 23.99], [1.368, 9.541, 15.591], [3.033, 8.626, 23.564], [1.238, 0.366, 20.357], [5.718, 1.343, 16.083], [1.279, 2.085, 23.947], [4.828, 8.312, 20.038], [3.894, 10.431, 16.014], [5.416, 4.927, 14.532], [6.535, 7.381, 21.976], [8.331, 5.551, 20.372], [10.181, 2.461, 18.988], [1.389, 8.302, 20.109], [7.108, 10.132, 18.002], [4.803, 5.638, 20.416], [4.787, 7.334, 23.928], [8.437, 7.694, 16.601], [6.414, 4.212, 19.982], [3.033, 10.102, 22.181], [9.198, 8.7, 14.138], [4.826, 3.154, 19.763], [4.784, 5.967, 22.455], [3.124, 9.526, 19.963], [2.568, 0.908, 15.004], [6.985, 5.557, 13.949], [3.503, 7.925, 14.423], [6.783, 8.654, 16.589], [8.052, 3.106, 19.635], [1.428, 1.6, 16.435], [2.59, 5.062, 14.14], [10.007, 0.145, 18.306], [6.504, 5.444, 18.435], [8.344, 1.542, 18.454], [3.96, 3.686, 13.576], [1.238, 1.315, 18.323], [0.147, 4.274, 13.619], [6.646, 7.884, 18.504], [3.441, 8.624, 12.73], [6.934, 2.282, 14.906], [7.37, 4.109, 12.731], [5.072, 7.793, 16.641], [6.553, 10.109, 15.479], [10.142, 7.957, 18.438], [8.2, 4.974, 15.164], [9.015, 2.132, 16.722], [8.75, 2.922, 14.969], [4.05, 2.245, 15.214], [4.836, 0.225, 20.368], [6.865, 7.605, 14.272], [4.39, 4.66, 11.922]]}, "structure_after_r2SCAN": {"cell_angstrom": [10.5, 10.5, 29.0], "elements": "O O Si O Si O Si O O O O Si O Si O O Si O O O O O O Si O O O O Si O O O Si Si Si O O Si O O Si O Si O O Si Si O O Si O Si Si O Si Si O O O O O O O O O O O Si O O Si Si Hf O O Hf O Hf Hf O O O O O O Hf O Hf O O O O O Hf Hf O Hf Hf O O Hf Hf O O Hf Hf Hf O O Hf O Hf O O O O O O Hf Hf O O O Hf O Hf O O O O O O O O O O O O Hf O O O Hf Hf Nb Nb O Nb O O O O O Nb Zr Nb O O Nb O O O O O O O Zr O O O O", "tags": "111000110001001010101111110011110111101001001100010100001011100110110101222222112212222211212222122111211211212111222212121211211121111121121121111111111111111111111111111", "positions_angstrom": [[6.87, 3.12, 10.299], [3.516, 5.566, 9.633], [1.124, 7.125, 11.088], [10.055, 2.446, 8.797], [4.059, 4.326, 5.847], [10.076, 6.903, 7.638], [4.597, 5.751, 10.799], [7.948, 1.576, 12.079], [9.13, 8.247, 5.76], [6.52, 6.773, 7.602], [8.006, 0.011, 5.692], [5.317, 9.767, 10.431], [5.602, 4.932, 5.781], [1.937, 6.441, 5.539], [1.476, 7.32, 9.531], [5.473, 0.71, 6.429], [8.613, 6.676, 10.678], [7.048, 4.171, 7.834], [7.963, 6.814, 12.233], [9.766, 10.467, 7.545], [9.127, 0.37, 10.039], [6.626, 0.176, 10.322], [4.098, 0.152, 9.867], [3.312, 1.414, 9.296], [3.925, 2.921, 9.483], [10.031, 7.247, 11.091], [3.003, 5.303, 5.001], [2.064, 6.485, 7.164], [7.987, 0.237, 11.178], [6.052, 5.618, 10.038], [1.56, 3.937, 9.104], [0.476, 6.577, 14.247], [3.913, 1.186, 6.273], [8.221, 8.248, 13.2], [7.108, 4.481, 9.485], [5.051, 9.511, 12.002], [1.815, 8.329, 11.893], [9.46, 9.825, 6.055], [8.512, 5.209, 9.993], [7.665, 1.368, 7.886], [1.809, 9.397, 5.796], [8.038, 7.759, 9.633], [6.841, 5.403, 6.778], [6.835, 9.361, 7.805], [8.02, 9.421, 12.123], [0.812, 2.674, 9.791], [6.793, 7.977, 8.66], [0.389, 10.054, 5.271], [3.007, 0.001, 5.564], [1.278, 5.423, 13.503], [3.948, 2.685, 5.554], [3.136, 4.226, 8.852], [1.074, 7.456, 7.999], [0.328, 6.162, 5.234], [9.141, 1.09, 8.561], [9.542, 6.713, 6.112], [2.329, 2.367, 13.332], [3.537, 4.511, 7.327], [4.276, 7.09, 11.62], [5.458, 2.36, 12.579], [1.457, 5.749, 11.891], [3.166, 1.264, 7.719], [1.465, 8.93, 7.359], [0.432, 2.897, 11.346], [5.51, 8.364, 9.619], [2.218, 7.992, 5.034], [10.29, 1.649, 13.683], [6.836, 2.762, 11.904], [8.254, 5.712, 5.998], [1.803, 1.392, 9.867], [6.946, 0.243, 6.935], [0.772, 2.65, 12.903], [10.445, 8.24, 23.234], [3.442, 1.742, 21.665], [8.69, 4.146, 23.661], [8.694, 0.332, 22.146], [10.44, 1.745, 21.662], [5.192, 0.332, 22.149], [10.695, 7.97, 15.602], [8.658, 0.084, 19.988], [3.442, 6.99, 21.649], [1.693, 9.384, 23.666], [8.769, 7.994, 19.827], [8.696, 9.389, 23.666], [10.444, 4.463, 21.846], [6.944, 8.241, 23.238], [6.942, 9.717, 21.856], [1.695, 5.578, 22.129], [2.848, 10.313, 13.255], [10.413, 5.113, 18.101], [5.19, 9.388, 23.671], [1.647, 4.903, 20.01], [10.448, 6.991, 21.646], [3.444, 2.996, 23.247], [6.943, 2.999, 23.242], [8.691, 1.703, 23.618], [3.585, 3.825, 19.672], [10.442, 2.997, 23.244], [10.445, 9.717, 21.85], [3.494, 7.622, 18.149], [3.314, 8.476, 16.248], [10.31, 3.867, 19.64], [5.195, 1.701, 23.622], [3.518, 5.134, 18.156], [6.944, 9.137, 19.667], [1.693, 0.331, 22.144], [10.49, 9.067, 19.601], [2.599, 2.374, 18.764], [1.693, 6.942, 23.604], [8.776, 6.524, 18.382], [1.694, 4.14, 23.662], [1.737, 6.414, 18.365], [6.909, 1.714, 17.505], [1.865, 6.991, 16.408], [6.943, 4.464, 21.841], [8.696, 6.948, 23.6], [6.938, 1.743, 21.662], [3.445, 4.461, 21.848], [5.224, 6.471, 18.38], [8.694, 5.581, 22.127], [2.977, -0.479, 17.903], [5.195, 4.145, 23.662], [1.64, 9.422, 15.467], [3.443, 8.239, 23.236], [1.659, -0.009, 20.013], [5.956, 1.231, 15.827], [1.689, 1.698, 23.619], [5.226, 7.939, 19.78], [4.212, 10.334, 15.651], [5.624, 4.903, 14.487], [6.945, 6.994, 21.648], [8.715, 5.194, 20.039], [10.597, 2.112, 18.721], [1.709, 7.922, 19.804], [7.59, 9.836, 17.803], [5.214, 5.293, 20.078], [5.197, 6.947, 23.6], [8.716, 7.421, 16.38], [6.822, 3.878, 19.629], [3.443, 9.715, 21.853], [9.463, 8.647, 14.107], [5.233, 2.816, 19.455], [5.194, 5.58, 22.127], [3.507, 9.127, 19.671], [2.796, 0.801, 14.794], [7.217, 5.48, 13.905], [3.724, 7.867, 14.326], [7.094, 8.462, 16.309], [8.453, 2.747, 19.352], [1.689, 1.431, 16.258], [2.7, 4.992, 14.077], [10.37, -0.194, 17.975], [6.919, 5.124, 18.081], [8.685, 1.189, 18.155], [4.128, 3.672, 13.558], [1.605, 0.978, 18.091], [0.296, 4.074, 13.621], [7.0, 7.578, 18.207], [3.548, 8.539, 12.662], [7.194, 2.225, 14.741], [7.539, 4.092, 12.634], [5.358, 7.706, 16.443], [6.873, 10.01, 15.329], [10.52, 7.658, 18.009], [8.423, 4.829, 15.085], [9.32, 1.911, 16.504], [9.032, 2.796, 14.793], [4.245, 2.196, 15.104], [5.219, -0.147, 20.033], [7.122, 7.567, 14.278], [4.494, 4.584, 11.863]]}, "run_times": ["melt and quench of 2 cells with the learned potential PET-MAD, 64 runs (171 atoms): 4,089 to 6,558 s each on 4 vCPUs (AMD EPYC).", "r²SCAN relaxation, 128 runs (171 atoms): 105 to 1,025 s each on 16 vCPUs (AMD EPYC, Intel Xeon).", "HSE06 single point, 4 runs (171 atoms): 503 to 756 s each on 16 vCPUs (AMD EPYC)."]}